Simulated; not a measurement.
{"fragment": "H", "formula": "H", "covered_by": "CH3*, 6 in the cell, or 5.6 a nm²", "face": "RuAl(100)", "about": "Part of a network of reactions for the thermal atomic layer deposition of RuAl on itself. The slab was cut from the crystal at rev-vdW-DF2's lattice (a = 2.993 Å), and is 8.8 Å thick, with its lowest 57% of atoms held and Al outermost. In rev-vdW-DF2 it had the lowest surface energy of 8 endings of 5 low-index faces that aren't polar, each in its smallest cell, at chemical potentials midway between those of the film's equilibria with its two neighbouring solids. In rev-vdW-DF2's tests of this slab with Cl, CO and an adatom, a finer k-mesh than the energies' moved an energy of adsorption by up to 0.02 eV (0.9%), a wider cell (where the site was the same) by 0.02 eV (0.9%), and more held layers by 0.02 eV (1.2%), where the percentages are of those energies' mean size.", "method": "Plane-wave PAW DFT in our DFT code. rev-vdW-DF2 made the structures and vibrations, from starts that learned potentials proposed, and r²SCAN+rVV10, optB88-vdW and RPBE are single points on those structures. optB88-vdW is close kin to rev-vdW-DF2, so their agreement shows little. RPBE has no dispersion, so it binds large fragments too weakly, to the slab and to each other. A star marks what is adsorbed. Energies are electronic, with no zero-point energy unless they say so. PET-MAD ran with D3 dispersion. The slab is Al48Ru36, with its lowest 48 atoms held, in a cell of 1.07 nm² by 25 Å, with a dipole correction. Its k-mesh is 2×2 shifted for structures and 3×3 for energies, which are extrapolated from a Gaussian smearing of 0.2 eV. Each energy had a search for lower electronic states. rev-vdW-DF2's also tested for a magnet, and the other methods have spin only where it found one. In a bond or a structure the slab's atoms are marked (s) and the layer's (l), and z is from the slab's highest atom under the layer alone. Atoms count as bonded within 1.22 times the sum of their covalent radii plus 0.1 Å, and hollows of different stacking aren't told apart. Wavenumbers are with the slab held still, so by the reduced mass the stretch of a bond to one of its atoms is too low, by up to about half where that atom is much the lighter. The layer is held still too, so the stretch of a heavy atom's bond to one of its light atoms can be several times too low. The layer's copies are spectators, and whatever the equation names is added to them. Every structure has that same count, which stay whole on the slab but are arranged anew, and its energy is taken against the layer alone, as its own search arranged it, which needn't be the lowest way. What is added can squeeze the spectators into the rest of a small cell, which can cost more than on a wide face at this coverage. Only a metal atom that is added, bare or in a complex, may bond to spectators, and not if one of its ligands is their like. Any other bond to one counts as another species, and so as another step. Whether such a layer would form, or last at a process's temperature, isn't tested here.", "the_layer_alone_in_rev-vdW-DF2": {"copies_by_their_bonds": {"C to 1 Al": 6}}, "known_errors": ["Against 9 binding energies of H, O and small molecules on Ru, Rh and Ir, derived from measurements, the mean absolute error was 0.33 eV (29% of the mean size) in rev-vdW-DF2, 0.49 (43%) in r²SCAN+rVV10, 0.33 (29%) in optB88-vdW and 0.29 (25%) in RPBE. In rev-vdW-DF2, all of them were too strong. RPBE's error is mostly that of NH₃ and two alkanes, which it binds too weakly or not at all. In rev-vdW-DF2, 7 differences between them of over 0.2 eV (0.61 on average) were 25% off, and 100% had the right sign. So rev-vdW-DF2 missed our pass mark (0.2 eV and 25%, with differences under 50% off and 85% right in sign). Trends between faces are barely tested. No measured case had a halogen, a precursor or a large ligand, or was on Mo or a compound.", "That check is of clean faces. Among spectators only two values were checked, water's binding among O on Ru and CO's barrier to burning among O on Rh (with 0.44 of a layer, against the measured 0.5), and the mean absolute error was 0.18 eV (20% of the mean size) in rev-vdW-DF2, 0.33 (37%) in r²SCAN+rVV10, 0.18 (21%) in optB88-vdW and 0.27 (30%) in RPBE. These are too few for a pass.", "A lower arrangement may exist. A fragment that is no step's reactant has seldom had such a start.", "Of 161 random states and tops on covered faces, a search twice as long from another seed found one lower by over 0.1 eV for 29 (18%), by 1.12 eV at most, and only a higher one for 25. It found one for 1 of the 2 that had none.", "In 14 random cases with no spin in the narrower cells, VASP's r²SCAN+rVV10 gave the saddles' heights over their two ends within 0.008 eV of this program's on average (1.0% of their mean size), and 0.04 eV at worst."], "search": "The learned potential PET-MAD relaxed 68 starts, and then 32 changes to the lowest. One more had DFT's state on the clean face, held while the spectators settled. Some were set aside, as a spectator rose out of contact with the slab (2 starts). Another learned potential relaxed the lowest again. DFT relaxed 5 of the proposed structures.", "reaction": "0.5 H2(g) → H*", "its_energy_eV": {"covered": {"rev-vdW-DF2": -0.24, "r²SCAN+rVV10": -0.38, "optB88-vdW": -0.19, "RPBE": -0.09, "range": "0.29 eV, 129% of their mean size (0.19 eV without RPBE)", "signs": "agree"}, "clean": {"rev-vdW-DF2": -0.19, "r²SCAN+rVV10": -0.1, "optB88-vdW": -0.25, "RPBE": -0.16}}, "rise_from_the_clean_face_eV": {"rev-vdW-DF2": -0.05, "r²SCAN+rVV10": -0.28, "optB88-vdW": 0.06, "RPBE": 0.07, "range": "0.35 eV, 304% of their mean size (0.34 eV without RPBE)", "signs": "differ"}, "in_rev-vdW-DF2": {"bonded": "H to 1 Ru", "bonded_on_the_clean_face": "H to 1 Al", "bonds_to_the_slab_Å": {"H1–Ru(s)": [1.66]}, "bader_charge_e": -0.38, "work_function_eV": {"the_layer_alone": 4.9, "with_it": 4.86}, "wavenumbers_cm-1": "509 542 1776", "to_the_nearest_spectators_Å": ["H1–C(l) 2.88", "H1–C(l) 2.88", "H1–H(l) 4.52"], "structure_Å": "H1 0.00 0.00 0.22; Ru(s) 0.00 -0.01 -1.44; C(l) 0.64 -2.19 1.98; C(l) -2.27 -0.25 1.98; H(l) 3.13 2.34 2.48"}, "run_times": ["a search for a fragment's layers with the learned potential PET-MAD (140 atoms): 3,608 s on 16 vCPUs (AMD EPYC).", "anneals by molecular dynamics, and relaxations with a learned potential, and not DFT (108 atoms): 121 s on one shared H100.", "relaxations with a learned potential, and not DFT, 2 runs (108 to 109 atoms): 1 s each on one shared H100.", "rev-vdW-DF2 relaxation of a slab in our DFT code, 10 runs (108 to 109 atoms): 53 to 236 s each on 16 vCPUs (AMD EPYC, Intel Xeon).", "rev-vdW-DF2 single point on a slab in our DFT code, with a search for lower electronic states, 3 runs (108 to 109 atoms): 84 to 474 s each on 16 vCPUs (AMD EPYC, Intel Xeon).", "a search for a fragment's poses with the learned potential PET-MAD (85 atoms): 38 s on 16 vCPUs (AMD EPYC).", "a search for a fragment's poses among spectators with the learned potential PET-MAD (109 atoms): 343 s on 16 vCPUs (AMD EPYC).", "a search for spectators' places around a held fragment with the learned potential PET-MAD (109 atoms): 103 s on 16 vCPUs (AMD EPYC).", "r²SCAN+rVV10 single point on a slab in our DFT code, with a search for lower electronic states, 2 runs (108 to 109 atoms): 163 to 490 s each on 16 vCPUs (AMD EPYC, Intel Xeon).", "optB88-vdW single point on a slab in our DFT code, with a search for lower electronic states, 2 runs (108 to 109 atoms): 47 to 64 s each on 16 vCPUs (AMD EPYC, Intel Xeon).", "RPBE single point on a slab in our DFT code, with a search for lower electronic states, 2 runs (108 to 109 atoms): 34 to 37 s each on 16 vCPUs (AMD EPYC).", "rev-vdW-DF2 force constants of an adsorbate by finite differences in our DFT code (109 atoms): 74 s on 16 vCPUs (AMD EPYC)."]}